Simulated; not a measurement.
{"formula": "Ca2(AsO4)Cl", "space_group": "Pbcm", "property": "elastic stiffness", "method": {"name": "r²SCAN, from the stresses under strains of about 1% with the atoms relaxed, at 0 K", "program": "dft", "known_error": "In our tests of r²SCAN on semiconductors and insulators without moments, the bulk modulus was typically 6% from the measured one (167 crystals), and the shear modulus 4%, mostly too high (57)."}, "notes": ["The constants are the independent ones, in Voigt's notation, with x along a and y in the plane of a and b.", "The first three moduli are a polycrystal's, as Hill's means of Reuss's and Voigt's bounds, and they give the sound speeds and the Debye temperature. The hydrostatic bulk modulus is a single crystal's, in the limit of zero pressure. The minimum conductivity is Cahill's estimate of what vibrations alone would carry in the same solid fully disordered, at high temperature, and isn't the crystal's.", "An elastically stable crystal can still have unstable vibrations.", "The remaining notes are on the crystal's structure and ground state.", "The gap in r²SCAN is typically 20 to 30% too narrow, by our tests."], "structure": {"cell": {"a": 6.304, "b": 7.102, "c": 11.028}, "sites": [["Ca", "4c", 0.1238, 0.25, 0], ["Ca", "4d", 0.3606, 0.5241, 0.25], ["As", "4c", 0.6275, 0.25, 0], ["O", "8e", 0.2101, 0.5667, 0.0281], ["O", "8e", 0.4676, 0.2361, 0.6231], ["Cl", "4d", 0.009, 0.8036, 0.25]], "relaxed_in": "r²SCAN", "starting_structure": "a measured one from the Crystallography Open Database"}, "values": {"bulk_modulus_GPa": 64.3, "shear_modulus_GPa": 40.0, "young_modulus_GPa": 99.4, "poisson_ratio": 0.24, "elastically_stable": true, "elastic_constants_GPa": {"C11": 102, "C12": 41.3, "C13": 20.4, "C22": 151, "C23": 38.8, "C33": 138, "C44": 37.9, "C55": 28.7, "C66": 41.5}, "density_g_per_cm3": 3.42, "hydrostatic_bulk_modulus_GPa": 62.8, "bulk_modulus_bounds_GPa": [62.8, 65.8], "shear_modulus_bounds_GPa": [39.0, 41.0], "universal_anisotropy_index": 0.3, "bulk_over_shear_modulus": 1.61, "young_moduli_along_x_y_z_GPa": [90.0, 128, 127], "linear_compressibilities_along_x_y_z_per_TPa": [7.45, 3.23, 5.25], "longitudinal_sound_speed_km_per_s": 5.86, "transverse_sound_speed_km_per_s": 3.42, "mean_sound_speed_km_per_s": 3.79, "debye_temperature_K": 453, "minimum_lattice_thermal_conductivity_W_per_m_K": 1.1}, "measured": ["Measured: density 3.41 g/cm³ (spodiosite type, orthorhombic, X-ray).", "Measured: density 3.42 g/cm³ (spodiosite type, orthorhombic, directly measured density)."], "ground_state": {"method": "r²SCAN", "program": "dft", "energy_above_hull_meV_per_atom": 0, "magnetic_order": "none"}, "run_times": {"this_property": ["r²SCAN relaxation in a fixed cell for the elastic constants, 7 runs (32 atoms, 36 k-points): from 14 s (2 steps) to 31 s (5 steps) on 16 vCPUs (AMD EPYC), summing to 2.7 min."]}}